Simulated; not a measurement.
{"material": "amorphous Mg₀.₇Al₀.₃O₁.₁₅ on GaSb", "family": "amorphous insulators on silicon, germanium and other cubic channels", "design": {"channel": "GaSb", "host": "Mg", "guest": "Al", "share": 0.3, "nitrogen": 0}, "what": "band alignment of amorphous Mg₀.₇Al₀.₃O₁.₁₅ and GaSb(001), as the mean of 10 stacks", "method": "A stack is periodic, with two abrupt interfaces on GaSb(001), and has no native oxide, interlayer, hydrogen or fixed charge. Both of the channel's faces end in Ga. The insulator has just enough extra anions to take the electrons of the faces' cut bonds. The insulator was melted and quenched between the faces by the learned potential PET-MAD, with every mass set to 25 u, under restraints that keep the channel whole, its back bonds free of anions, the anions apart and the film unpolarised. Then r²SCAN relaxed it for up to about eight steps at one k-point, with the channel's inner planes held, and lined up the two sides by the potentials at their atoms. The insulator's edges are medians over 6 cells of the glass alone, which PET-MAD quenched and r²SCAN relaxed. They are from PBE0 with 1/ε∞ of exact exchange, in one snapshot of PET-MAD's zero-point and 300 K vibrations. The channel's edges are HSE06's at r²SCAN's lattice, with the valence edge raised as spin–orbit coupling raises r²SCAN's. The code is our DFT code, but for the channel's lattice and spin–orbit shift and the glass's ε∞, which are VASP's. The optical permittivity is from r²SCAN in VASP.", "check_against_measurements": {"summary": "This method failed its check, against internal photoemission from one group on 12 channels and photoemission from seven groups on silicon. Between channels, a change in the insulator's conduction edge over the channel's valence edge was 0.68 eV off (root mean square), where 0.5 was allowed and predicting no change gives 0.70. A change of insulator was 0.69 eV off for electrons, against 0.64, and 0.87 for holes, against 0.92. Without silica, both were about twice as far off as predicting no change. Against internal photoemission, the conduction edges of insulators other than silica lay 0.5 eV too low on silicon, on average, and 0.5 eV too high on germanium. Barriers for holes were 0.7 eV too high on average, and Al₂O₃'s and HfO₂'s on silicon 0.9 to 2.3 eV too high. Nine of the alloy channels weren't compared, SiGe among them. The channel's gap, which the barrier for electrons subtracts, is unchecked, as are the density, the permittivity and the bonds.", "properties": {}}, "caveats": ["The potential feels no long-range field, and it sets where the ions near the interface end up, and so the interface's dipole. Melting eight pairs again in r²SCAN moved their mean barriers by up to 0.7 eV, and the standard errors leave that out.", "A stack has a gap if r²SCAN gives it over 0.3 eV at its one k-point. The others are averaged in, and the mean is unsound if they are the majority.", "By our own rule, a cell is partly crystallised if its cations' strongest Bragg peak is over half a perfect crystal's. Glassy ones have 0.15 to 0.4 of it, and some lie between.", "The hybrid's gaps of these glasses can miss those of real films by about 2 eV either way. Silica's is 9.9 eV against a measured 8.9 (Afanas'ev and Stesmans, 2000)."], "percent_of_stacks_with_a_gap": 90.0, "channel_gap_ev": 0.516, "values": {"electron_barrier_ev": 2.157, "hole_barrier_ev": 3.474, "insulator_gap_ev": 6.147, "density_g_cm3": 2.891, "optical_permittivity": 2.761}, "standard_errors_of_sampling": {"electron_barrier_ev": 0.064, "hole_barrier_ev": 0.101, "insulator_gap_ev": 0.128, "density_g_cm3": 0.02, "optical_permittivity": 0.011}, "standard_deviation_between_stacks_ev": 0.149, "with_the_glass_edges_from": {"r2scan": {"electron_barrier_ev": 1.433, "hole_barrier_ev": 1.549}, "hse06": {"electron_barrier_ev": 1.615, "hole_barrier_ev": 2.378}, "dielectric_dependent_pbe0_at_rest": {"electron_barrier_ev": 2.273, "hole_barrier_ev": 3.524}}, "partly_crystallised_but_counted_with_the_rest": {"stacks": "0 of 10", "cells_of_the_glass": "0 of 6"}, "definitions": "The barrier for holes is the channel's valence edge less the insulator's, and that for electrons is the insulator's conduction edge less the channel's. By our own rule, the glass's valence edge passes over one filled level for every 20 anions, which in oxides usually puts it 0.2 to 0.7 eV under the highest, and with nitrogen can put it further. Its conduction edge passes over up to as many empty levels that are spread over fewer than ten atoms.", "run_times": ["r²SCAN and HSE06 on the channel's crystal in our DFT code (8 atoms): 64 s on 16 vCPUs (AMD EPYC).", "melt, quench and vibrations of the glass with PET-MAD, 6 runs (129 atoms): 3,215 to 3,412 s each on 4 vCPUs (AMD EPYC).", "r²SCAN relaxation of the glass in our DFT code, 6 runs (129 atoms): 93 to 545 s each on 16 vCPUs (AMD EPYC, Intel Xeon).", "levels of the glass in our DFT code, once with HSE06 and twice with dielectric-dependent PBE0, 6 runs (129 atoms): 276 to 616 s each on 16 vCPUs (AMD EPYC, Intel Xeon).", "melt and quench of the insulator on the channel with PET-MAD, 10 runs (300 atoms): 739 to 4,702 s each on 16 vCPUs (AMD EPYC, Intel Xeon).", "r²SCAN relaxation of the stack in our DFT code, 10 runs (300 atoms): 283 to 785 s each on 16 vCPUs (AMD EPYC, Intel Xeon)."]}